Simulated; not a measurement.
{"formula": "Cs2HoTmSe4", "space_group": "P2/m", "property": "band gap", "method": {"name": "HSE06, without phonons or spin–orbit coupling", "program": "our DFT code", "known_error": "In our tests on six semiconductors with 4f electrons in the core, HSE06's gap was narrower than the measured one, mostly an edge of absorption, by 0.35 eV on average and by up to 0.6."}, "notes": ["Real 4f levels can lie within the gap, and absorb light below it.", "The remaining notes are on the crystal's structure and ground state.", "Ho and Tm are calculated as trivalent, with their 4f electrons held in the core, so those moments and levels are left out. Their PAW files are pslibrary's, regenerated with an added f projector that was set by agreement with VASP.", "Tm's empty 4f level may really lie below the conduction band, and narrow the gap."], "values": {"band_gap_eV": 2.57, "gap_type": "direct", "valence_top_at": "Γ", "conduction_bottom_at": "Γ", "least_direct_gap_eV": 2.57}, "structure": {"cell": {"a": 7.214, "b": 4.166, "c": 8.643, "beta": 106.15}, "sites": [["Cs", "1a", 0, 0, 0], ["Cs", "1e", 0.5, 0.5, 0], ["Ho", "1f", 0, 0.5, 0.5], ["Tm", "1g", 0.5, 0, 0.5], ["Se", "2m", 0.2304, 0, 0.6854], ["Se", "2n", 0.2736, 0.5, 0.3154]], "relaxed_in": "r²SCAN+rVV10", "starting_structure": "a calculated one from the Alexandria database"}, "ground_state": {"method": "r²SCAN+rVV10", "program": "our DFT code", "energy_above_hull_meV_per_atom": 1, "band_gap_eV": 2.09, "magnetic_order_without_4f_moments": "none"}, "run_times": {"this_property": ["Our DFT code, HSE06 single point with band energies (8 atoms, 48 k-points, bands at 4 k-points): 3.0 min on 16 vCPUs (Intel Xeon)."]}}